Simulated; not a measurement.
{"formula": "K2PdP2", "space_group": "Cmcm", "property": "infrared spectrum", "method": {"name": "r²SCAN+rVV10, from the harmonic vibrations at Γ and the Born charges, with the response to a field in r²SCAN", "program": "dft", "known_error": "In our tests of r²SCAN on 200 measured infrared and Raman lines of 41 crystals, half of the frequencies were within 1.6% and nine in ten within 7%, soft ones worst, but no intensity was compared with a measurement."}, "notes": ["By symmetry, the optical modes are 4Ag + 4B1g + B2g + 3B3g, seen in Raman spectra alone; 4B1u + 5B2u + 4B3u, seen in infrared spectra alone; and 2Au, seen in neither.", "Only a few kinds of bond are examined in naming a mode's motion, so it may also stretch others.", "The lines are at their harmonic, transverse frequencies. Stability away from Γ wasn't calculated. Intensities are areas, averaged over directions and for a mole of the formula as it's written. A relative one has the largest as 100, and is null where symmetry forbids the line. Brackets give the direction of the field that is absorbed. Only the main shares of the kinetic energy are given."], "caution": "The crystal's structure or ground state is in some doubt; see the notes after the results.", "values": {"infrared_active_lines": 13, "strongest_line_cm-1": 454, "its_intensity_km_per_mol": 186, "total_intensity_km_per_mol": 654, "highest_polar_longitudinal_frequency_cm-1": 468, "lines": [{"frequency_cm-1": 66, "symmetry": "Au", "relative_intensity": null, "raman_active": false, "kinetic_energy": "Pd 90%"}, {"frequency_cm-1": 67, "symmetry": "B1g", "relative_intensity": null, "raman_active": true, "kinetic_energy": "P 93%"}, {"frequency_cm-1": 78, "symmetry": "B1u (∥ c)", "relative_intensity": 21, "raman_active": false, "kinetic_energy": "K 88%"}, {"frequency_cm-1": 90, "symmetry": "B2u (∥ b)", "relative_intensity": 15, "raman_active": false, "kinetic_energy": "K 83%"}, {"frequency_cm-1": 91, "symmetry": "B1g", "relative_intensity": null, "raman_active": true, "kinetic_energy": "K 94%"}, {"frequency_cm-1": 92, "symmetry": "B1u (∥ c)", "relative_intensity": 4, "raman_active": false, "kinetic_energy": "Pd 84%"}, {"frequency_cm-1": 93, "symmetry": "B3u (∥ a)", "relative_intensity": 16, "raman_active": false, "kinetic_energy": "Pd 44%, K 35%, P 20%"}, {"frequency_cm-1": 99, "symmetry": "Ag", "relative_intensity": null, "raman_active": true, "kinetic_energy": "K 100%"}, {"frequency_cm-1": 104, "symmetry": "B3g", "relative_intensity": null, "raman_active": true, "kinetic_energy": "K 100%"}, {"frequency_cm-1": 113, "symmetry": "B3u (∥ a)", "relative_intensity": 5, "raman_active": false, "kinetic_energy": "K 65%, P 35%"}, {"frequency_cm-1": 114, "symmetry": "B1u (∥ c)", "relative_intensity": 34, "raman_active": false, "kinetic_energy": "K 78%, Pd 18%"}, {"frequency_cm-1": 119, "symmetry": "B3g", "relative_intensity": null, "raman_active": true, "kinetic_energy": "K 97%"}, {"frequency_cm-1": 130, "symmetry": "B3u (∥ a)", "relative_intensity": 38, "raman_active": false, "kinetic_energy": "K 65%, P 35%"}, {"frequency_cm-1": 133, "symmetry": "B1g", "relative_intensity": null, "raman_active": true, "kinetic_energy": "K 97%"}, {"frequency_cm-1": 141, "symmetry": "Ag", "relative_intensity": null, "raman_active": true, "kinetic_energy": "K 99%"}, {"frequency_cm-1": 153, "symmetry": "B2u (∥ b)", "relative_intensity": 9, "raman_active": false, "kinetic_energy": "Pd 54%, K 43%"}, {"frequency_cm-1": 157, "symmetry": "B2u (∥ b)", "relative_intensity": 41, "raman_active": false, "kinetic_energy": "K 42%, Pd 37%, P 21%"}, {"frequency_cm-1": 221, "symmetry": "Au", "relative_intensity": null, "raman_active": false, "kinetic_energy": "P 90%"}, {"frequency_cm-1": 222, "symmetry": "B3u (∥ a)", "relative_intensity": 33, "raman_active": false, "kinetic_energy": "P 85%"}, {"frequency_cm-1": 228, "symmetry": "B2g", "relative_intensity": null, "raman_active": true, "kinetic_energy": "P 100%"}, {"frequency_cm-1": 243, "symmetry": "B3g", "relative_intensity": null, "raman_active": true, "kinetic_energy": "P 97%"}, {"frequency_cm-1": 250, "symmetry": "Ag", "relative_intensity": null, "raman_active": true, "kinetic_energy": "P 99%"}, {"frequency_cm-1": 287, "symmetry": "B1g", "relative_intensity": null, "raman_active": true, "kinetic_energy": "P 98%"}, {"frequency_cm-1": 289, "symmetry": "B2u (∥ b)", "relative_intensity": 10, "raman_active": false, "kinetic_energy": "P 51%, Pd 49%"}, {"frequency_cm-1": 293, "symmetry": "B1u (∥ c)", "relative_intensity": 23, "raman_active": false, "kinetic_energy": "P 52%, Pd 48%"}, {"frequency_cm-1": 454, "symmetry": "B2u (∥ b)", "relative_intensity": 100, "raman_active": false, "kinetic_energy": "P 97%", "motion": "stretches P–P"}, {"frequency_cm-1": 503, "symmetry": "Ag", "relative_intensity": null, "raman_active": true, "kinetic_energy": "P 100%", "motion": "stretches P–P"}]}, "structure": {"cell": {"a": 6.281, "b": 14.015, "c": 5.838}, "sites": [["K", "4c", 0, 0.2098, 0.25], ["K", "4c", 0, 0.5797, 0.25], ["Pd", "4a", 0, 0, 0], ["P", "8g", 0.1726, 0.8876, 0.25]], "relaxed_in": "r²SCAN+rVV10", "starting_structure": "a calculated one from the Materials Project"}, "ground_state": {"method": "r²SCAN+rVV10", "program": "dft", "energy_above_hull_meV_per_atom": 0, "magnetic_order": "none"}, "notes_on_the_results": {"notes": ["The Born charges, as means over directions and each element's atoms, are 1.23 for K, −0.22 for Pd and −1.12 for P. A line's dipole needn't follow from the mean Born charges, since their principal values run from 0.83 to 1.65 for K, from −0.50 to 0.05 for Pd and from −2.17 to −0.08 for P.", "The remaining notes are on the crystal's structure and ground state.", "At its size, the gap in r²SCAN+rVV10 is typically 20 to 40% too narrow, by our tests, and can be under half the real one."]}, "run_times": {"this_property": ["r²SCAN+rVV10 finite-difference Γ-point phonons with their ground state (10 atoms, 96 k-points): 36 s on 16 vCPUs (AMD EPYC).", "r²SCAN DFPT permittivity and Born charges with their ground state (10 atoms, 96 k-points, 252-point k-mesh for the density and further k-points of its own for the field's response): 37 s on 16 vCPUs (AMD EPYC).", "Together these used 19 vCPU-minutes."]}}